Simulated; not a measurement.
{"fragment": "CH3C(C)C(CH)CH2", "formula": "C6H6", "face": "Ru(10-15)", "about": "Part of a network of reactions for the thermal atomic layer deposition of Ru on itself. The slab was cut from the crystal at rev-vdW-DF2's lattice (a = 2.711, c = 4.276 Å), and is 7.2 Å thick, with its lowest 50% of atoms held. It has narrow (0001) terraces, between steps of both close-packed sorts. In rev-vdW-DF2's tests of this slab with Cl, CO and an adatom, a finer k-mesh than the energies' moved an energy of adsorption by up to 0.01 eV (0.6%), a wider cell (where the site was the same) by 0.01 eV (0.6%), and more held layers by 0.13 eV (7.0%), where the percentages are of those energies' mean size.", "method": "Plane-wave PAW DFT. rev-vdW-DF2 made the structures and vibrations, from starts that learned potentials proposed, and r²SCAN+rVV10, optB88-vdW and RPBE are single points on those structures. optB88-vdW is close kin to rev-vdW-DF2, so their agreement shows little, and RPBE has no dispersion, so it binds large fragments too weakly. A star marks what is adsorbed. Each fragment is alone in its cell on a clean face, where a film that grows is crowded and rough. Energies are electronic, with no zero-point energy unless they say so. The slab is Ru80, with its lowest 40 atoms held, in a cell of 1.35 nm² by 25 Å, with a dipole correction. Its k-mesh is 2×2 shifted for structures and 3×3 for energies, which are extrapolated from a Gaussian smearing of 0.2 eV. Each energy had a search for lower electronic states. rev-vdW-DF2's also tested for a magnet, and the other methods have spin only where it found one. Free molecules and solids were relaxed in rev-vdW-DF2 too, in cells and meshes of their own, and each method has one cutoff for them and the slab. Atoms count as bonded within 1.22 times the sum of their covalent radii plus 0.1 Å, and hollows of different stacking aren't told apart. Wavenumbers are with the slab held still, so by the reduced mass the stretch of a bond to one of its atoms is too low, by up to about half where that atom is much the lighter.", "search": "The learned potential PET-MAD relaxed 112 starts, which were made by docking it at random sites. It then tried 96 changes to the lowest. Another learned potential relaxed 144 more starts. DFT relaxed 6 of the proposed structures. Its state came from none of those searches' starts, but from a second search or a saddle's descent.", "known_errors": ["Against 9 binding energies of H, O and small molecules on Ru, Rh and Ir, derived from measurements, the mean absolute error was 0.33 eV (29% of the mean size) in rev-vdW-DF2, 0.49 (43%) in r²SCAN+rVV10, 0.33 (29%) in optB88-vdW and 0.29 (25%) in RPBE. In rev-vdW-DF2, all of them were too strong. RPBE's error is mostly that of NH₃ and two alkanes, which it binds too weakly or not at all. In rev-vdW-DF2, 7 differences between them of over 0.2 eV (0.61 on average) were 25% off, and 100% had the right sign. So rev-vdW-DF2 missed our pass mark (0.2 eV and 25%, with differences under 50% off and 85% right in sign). Trends between faces are barely tested. No measured case had a halogen, a precursor or a large ligand, or was on Mo or a compound.", "A random 75 early fragments were searched again, about three times as hard and from another seed. In rev-vdW-DF2 that found a state over 0.1 eV lower (3% of a mean formation energy) in 6 of them, by at most 0.8 eV. The larger ones among them had had about 50 to 65 starts on PET-MAD, where later ones have 112."], "first_starts_that_became_something_else_on_PET-MAD": {"CH3C(C)CCH2CH*": 1, "CH3C(C)CCHCH2*": 1, "cyclo[C(C(C)(CH3))CH2CH]*": 1}, "formation_energy_eV": {"reaction": "6 CH4(g) → CH3C(C)C(CH)CH2* + 9 H2(g)", "rev-vdW-DF2": 4.41, "r²SCAN+rVV10": 4.9, "optB88-vdW": 4.71, "RPBE": 6.75, "range": "2.34 eV, 45% of their mean size (0.49 eV without RPBE)", "signs": "agree"}, "in_rev-vdW-DF2": {"bonded": "C to 4 Ru; C to 1 Ru (×3); C to 3 Ru; H to 1 Ru", "bonds_to_the_slab_Å": {"C1–Ru(s)": [2.14, 2.15, 2.17, 2.23], "C2–Ru(s)": [2.15], "C7–Ru(s)": [2.34], "C8–Ru(s)": [2.06, 2.08, 2.11], "H9–Ru(s)": [1.75], "C10–Ru(s)": [2.18]}, "own_bonds_Å": {"C1–C2": 1.47, "C2–C3": 1.51, "C2–C7": 1.47, "C7–C8": 1.49, "C8–H9": 1.28, "C7–C10": 1.46}, "bader_charge_e": -1.16, "bader_charges_e": {"C1": -0.54, "C2": -0.07, "C3": 0.04, "C7": -0.07, "C8": -0.44, "C10": -0.17}, "work_function_eV": {"clean": 4.87, "with_it": 4.48}, "d_band_centre_of_the_bonded_atoms_when_clean_eV": -1.44, "largest_move_of_a_slab_atom_Å": 0.13, "wavenumbers_cm-1": "109 138 147 215 265 284 349 395 405 421 488 514 542 575 601 633 736 880 913 959 997 1081 1170 1192 1234 1276 1351 1395 1417 1424 1739 2921 2973 2984 3011 3059", "poses_and_their_eV_above_it_on_the_structures_mesh": [["C to 4 Ru; C to 1 Ru (×3); C to 3 Ru; H to 1 Ru", 0.0], ["C to 3 Ru (×2); C to 1 Ru (×2); H to 1 Ru; C to 2 Ru", 0.14], ["C to 3 Ru (×2); C to 1 Ru (×2); H to 1 Ru; C to 2 Ru", 0.17], ["C to 3 Ru (×2); C to 1 Ru (×3)", 0.18], ["C to 3 Ru; C to 1 Ru (×2); C to 2 Ru", 0.32]], "structure_Å": "C1 0.00 0.00 0.19; C2 0.12 0.88 1.36; C3 0.53 0.40 2.73; H4 0.93 -0.62 2.69; H5 1.30 1.05 3.19; H6 -0.34 0.40 3.40; C7 -0.21 2.28 1.10; C8 -1.24 2.50 0.04; H9 -2.29 2.46 0.77; C10 0.28 3.47 1.78; H11 -0.46 4.26 1.96; H12 0.98 3.32 2.61; Ru(s) -0.76 1.14 -1.46; Ru(s) -0.53 -1.48 -1.38; Ru(s) 1.57 1.42 -0.13; Ru(s) 1.73 -1.26 -0.14; Ru(s) -1.06 3.92 -1.44; Ru(s) -3.20 2.29 -0.72; Ru(s) 1.26 4.10 -0.06"}, "run_times": ["a search for a fragment's poses with the learned potential PET-MAD (92 atoms): 769 s on 16 vCPUs (Intel Xeon).", "relaxations with a learned potential, and not DFT (92 atoms): 28 s on one shared H100.", "rev-vdW-DF2 relaxation of a slab, 7 runs (80 to 92 atoms): 45 to 356 s each on 16 vCPUs (AMD EPYC, Intel Xeon).", "rev-vdW-DF2 single point on a slab, with a search for lower electronic states, 3 runs (80 to 92 atoms): 31 to 496 s each on 16 vCPUs (AMD EPYC).", "r²SCAN+rVV10 single point on a slab, with a search for lower electronic states, 2 runs (80 to 92 atoms): 170 to 251 s each on 16 vCPUs (AMD EPYC).", "optB88-vdW single point on a slab, with a search for lower electronic states, 2 runs (80 to 92 atoms): 45 to 229 s each on 16 vCPUs (AMD EPYC, Intel Xeon).", "RPBE single point on a slab, with a search for lower electronic states, 2 runs (80 to 92 atoms): 39 to 224 s each on 16 vCPUs (AMD EPYC, Intel Xeon).", "rev-vdW-DF2 force constants of an adsorbate by finite differences in the DFT code, 2 runs (92 atoms): 905 to 906 s each on 16 vCPUs (AMD EPYC)."]}